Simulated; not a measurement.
{"formula": "Cs2NaInF6", "space_group": "Fm-3m", "property": "Seebeck coefficient against doping and temperature", "of": {"carriers": "holes"}, "method": {"name": "Boltzmann equation at a constant relaxation time, on HSE06's bands with spin–orbit coupling", "program": "The DFT code and BoltzTraP2 26.3.1", "known_error": "In our only tests with gaps over 1 eV in r²SCAN, on three oxides and TiCoSb, whose gaps reach 2.2 eV, it fell short of all 14 measured coefficients, typically by a third. Our tests had bands that were fitted to HSE06's levels at fewer k-points."}, "notes": ["Each mass is that of one parabolic band with as many holes and the same conductivity or Seebeck coefficient.", "While one sign of carrier conducts, the coefficient depends on how the relaxation time changes with energy, and not on its length. The second set of values has scattering in proportion to the density of states, which in doped crystals missed measurements by more, nearly always falling short, and sometimes had the wrong sign.", "Doping only moves the Fermi level in the static crystal's bands, which is crude at 10²¹ per cm³. Phonon drag and polarons are left out, and whether the crystal can be so doped or so heated isn't calculated.", "The remaining notes are on the crystal's structure and ground state.", "The gap of a halide in r²SCAN is typically 25 to 35% too narrow, by our tests."], "caution": "Some of these results are doubtful; see the notes after them.", "values": {"net_doping_per_cm3": [1e+18, 1e+19, 1e+20, 1e+21], "seebeck_coefficient_microvolt_per_K": {"300 K": [830, 632, 433, 236], "600 K": [914, 715, 517, 320], "900 K": [960, 761, 563, 365]}, "seebeck_coefficient_with_scattering_by_density_of_states_microvolt_per_K": {"300 K": [816, 618, 419, 220], "600 K": [887, 688, 490, 293], "900 K": [940, 741, 543, 346]}, "conductivity_over_relaxation_time_1e18_per_ohm_m_s": {"300 K": [0.0031, 0.031, 0.31, 2.9], "600 K": [0.0021, 0.021, 0.21, 2.0], "900 K": [0.0017, 0.017, 0.17, 1.7]}, "fermi_level_below_the_valence_band_top_eV": {"300 K": [-0.21, -0.15, -0.09, -0.02], "600 K": [-0.46, -0.34, -0.22, -0.1], "900 K": [-0.73, -0.55, -0.37, -0.19]}, "conductivity_mass_in_electron_masses": {"300 K": [9.1, 9.1, 9.2, 9.6], "600 K": [14, 14, 14, 14], "900 K": [17, 17, 17, 17]}, "seebeck_mass_in_electron_masses": {"300 K": [14, 14, 14, 13], "600 K": [13, 13, 13, 13], "900 K": [12, 12, 12, 12]}, "highest_power_factor_over_relaxation_time_1e10_W_per_m_K2_s": {"300 K": 16, "600 K": 21, "900 K": 22}, "doping_at_that_power_factor_per_cm3": {"300 K": 1e+21, "600 K": 1e+21, "900 K": 1e+21}, "seebeck_coefficient_at_that_power_factor_microvolt_per_K": {"300 K": 236, "600 K": 320, "900 K": 365}, "gap_of_these_bands_eV": 7.78}, "structure": {"cell": {"a": 8.885}, "sites": [["Cs", "8c", 0.25, 0.25, 0.25], ["Na", "4a", 0, 0, 0], ["In", "4b", 0.5, 0.5, 0.5], ["F", "24e", 0.2644, 0, 0]], "relaxed_in": "r²SCAN", "starting_structure": "a measured one from the Crystallography Open Database"}, "ground_state": {"method": "r²SCAN", "program": "dft", "energy_above_hull_meV_per_atom": 0, "magnetic_order": "none"}, "notes_on_the_results": {"notes": ["The holes are so heavy that they may hop rather than move in bands, which the calculation assumes.", "HSE06's levels were calculated at every k-point. A rough fit to them, from r²SCAN's bands, served only to choose the first of those k-points.", "The bands have a gap of 7.78 eV, against a gap of 6.48 eV in r²SCAN with spin–orbit coupling.", "Within 0.3 eV of their top, the valence bands have maxima at L (one valley), at Γ (one valley, 0.01 eV lower), at Γ (one valley, shared by 4 bands, 0.07 eV lower), at Γ (one valley, shared by 2 bands, 0.15 eV lower) and further off at other points. Valleys with a barrier of under 15 meV between them count as one. Where two bands cross, the interpolation can make the crossing look like a valley.", "The sums count the calculated bands' states within 1.2 eV of the band edges, with BoltzTraP2's limit on the Fermi function's argument (fd._FD_XMAX) set to 60. For the second set, our script finds the mean squared velocity at each energy in bins of 0.005 meV, on up to eight randomly shifted k-meshes.", "BoltzTraP2 interpolated the bands from 39 k-points that symmetry leaves distinct, and misses further points near the edges by about 2 meV. As a check, the sums were repeated with those further points in the interpolation, with other random shifts. That changes the given tables of Seebeck coefficients and conductivities by 5% or less, with a coefficient's size taken as at least 86 μV/K and at most 500.", "The highest power factor is sought among the dopings of 10¹⁷ to 10²¹ per cm³ that give the coefficient the carriers' own sign, and leave the Fermi level within 0.5 eV of the gap. At 300, 600 and 900 K it is still rising at one of those limits."]}, "run_times": {"this_property": ["r²SCAN+SOC single point with band energies, 2 runs (10 atoms, 4×4×4 k-mesh): 6 s (bands at 16 k-points) and 11 s (bands at 42 k-points) on 16 vCPUs (AMD EPYC).", "r²SCAN+SOC single point with band energies, 3 runs (10 atoms, 4×4×4 k-mesh): from 10 s (bands at 4 k-points) to 13 s (bands at 7 k-points) on 4 vCPUs (AMD EPYC), summing to 33 s.", "Gaussian-process model of a hybrid's correction to the bands, 4 runs: 1 s each on 4 vCPUs (Intel Xeon), summing to 4 s.", "HSE06+SOC single point with band energies, 3 runs (10 atoms, 3×3×3 k-mesh, light settings): from 29 s (bands at 3 k-points) to 52 s (bands at 23 k-points) on 16 vCPUs (AMD EPYC), summing to 1.9 min.", "HSE06+SOC single point with band energies, 2 runs (10 atoms, 3×3×3 k-mesh, light settings): 53 s (bands at 3 k-points) and 3.6 min (bands at 64 k-points) on 16 vCPUs (Intel Xeon).", "BoltzTraP2, band interpolation and Boltzmann transport, 2 runs (10 atoms, 15 bands): 46 s (67 irreducible k-points) and 49 s (39 irreducible k-points) on 4 vCPUs (AMD EPYC).", "BoltzTraP2, band interpolation and search for valleys (10 atoms, 15 bands, 39 irreducible k-points): 4 s on 4 vCPUs (AMD EPYC).", "Together these used 1.9 vCPU-hours."]}}